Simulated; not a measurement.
{"formula": "VCu4Zn5", "space_group": "P4/mmm", "property": "magnetic ground state among collinear orders", "method": {"name": "r²SCAN", "program": "dft", "known_error": "On metals of V to Ni other than oxides and halides in our tests, it told rightly whether a magnet has a net moment or is an antiferromagnet in 82 of 96, made strong magnets' net moments 14% too large on average, and gave moments to 13 of 22 that have no magnetic order. Its competing phases and elements may have used any of our builds. Put on one zero, their energies agreed within 0.13 meV per atom in nine of ten, but about one magnetic run in fifty ended in another state."}, "notes": ["The moments are spins alone, and a site's is that within a sphere whose radius is about 0.4 of its atom's shortest bond.", "Plain r²SCAN's moments in the antiferromagnetic metals that we tested were about right where the measured ones are large, but 1 to 2 μB too high where those are about 2 μB or less. Plain r²SCAN also gives moments, small or large, to many metals that have no magnetic order."], "caution": "Some of these results are doubtful; see the notes after them.", "values": {"magnetic_order": "antiferromagnetic", "kind_of_order_is_decided_in_this_method": true, "net_moment_μB_per_formula_unit": 0.0, "site_moments_μB": {"V": [1.7, -1.7]}, "list_of_orders": [{"order": "the ground state's order (spins opposed in all of the V–V pairs at 2.66 Å and none at 17.89 Å)", "energy_meV_per_magnetic_atom": -140}, {"order": "spins opposed in all of the V–V pairs at 2.66 Å and all at 17.89 Å", "energy_meV_per_magnetic_atom": -117}, {"order": "spins opposed in half of the V–V pairs at 2.66 Å and all at 17.89 Å (1.1 μB on V)", "energy_meV_per_magnetic_atom": -40}, {"order": "spins opposed in half of the V–V pairs at 2.66 Å and none at 17.89 Å (1.1 μB on V)", "energy_meV_per_magnetic_atom": -36}, {"order": "no moments", "energy_meV_per_magnetic_atom": 0}]}, "structure": {"cell": {"a": 2.681, "c": 17.712}, "sites": [["V", "1a", 0, 0, 0], ["Cu", "2g", 0, 0, 0.2083], ["Cu", "2g", 0, 0, 0.4023], ["Zn", "1d", 0.5, 0.5, 0.5], ["Zn", "2h", 0.5, 0.5, 0.1106], ["Zn", "2h", 0.5, 0.5, 0.3051]], "relaxed_in": "r²SCAN", "starting_structure": "a calculated one from the Alexandria database"}, "ground_state": {"method": "r²SCAN", "program": "dft", "energy_above_hull_meV_per_atom": 5}, "notes_on_the_results": {"notes": ["By their coarse meshes of k-points, the list's energies can be several meV off.", "Spins are opposed in all of the V–V pairs at 2.68 Å and in none at 3.79 Å. The spins form alternating (110) layers, 1.9 Å apart. Only some starts reach its moments, and DFT often gives such a metal moments that the real one lacks, so this one's may not be real.", "This is the lowest state found from nine collinear starts. The list's distances and energies, per V, are from rougher runs with fewer k-points, on the structure to which parallel spins first relaxed. With the two compared states relaxed and with the full k-points, this state lies 152 meV per V below the state without moments."]}}